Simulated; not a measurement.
{"formula": "Li3PmSm2Te6", "space_group": "C2/m", "property": "refractive index and optical absorption", "method": {"name": "r²SCAN+rVV10 by independent particles, moved to HSE06's gap, without excitons, local fields, phonons or spin–orbit coupling", "program": "our DFT code", "known_error": "We have no test with 4f electrons held in the core, and in our tests on 54 other crystals with direct gaps over 1.2 eV, it missed the refractive index measured below the gap by 3% on average."}, "notes": ["If p, d or f levels of Te form a band edge, spin–orbit coupling mixes them, which can brighten a weak or forbidden transition, though not one that parity forbids. The 4f electrons of Pm and Sm are held in the core, so every transition from or to them is missing, and the real crystal can absorb light below these onsets.", "The onsets share the error of HSE06's gap. In our tests on six semiconductors with 4f electrons in the core, HSE06's gap was narrower than the measured one, mostly an edge of absorption, by 0.35 eV on average and by up to 0.6.", "Coordinates of k are in the reciprocal axes of the conventional cell.", "The remaining notes are on the crystal's structure and ground state.", "Pm and Sm are calculated as trivalent, with their 4f electrons held in the core, so those moments and levels are left out. Their PAW files are pslibrary's, regenerated with an added f projector that was set by agreement with VASP.", "Sm's empty 4f level may really lie below the conduction band, and narrow the gap.", "Without spin–orbit coupling, a narrow gap in r²SCAN+rVV10 of a compound of Sb, Te, Hg or Tl can be too wide as well as too narrow.", "With spin–orbit coupling a gap in r²SCAN+rVV10 is usually too narrow, so it needn't be nearer the real one than the gap without.", "The ground state's values with spin–orbit coupling are our DFT code's without it, plus the changes that VASP finds in r²SCAN, since our DFT code can't add it with our PAW files that hold 4f electrons in the core."], "caution": "Some of these results are doubtful; see the notes after them.", "values": {"refractive_index_at_long_wavelengths": 2.8, "electronic_permittivity": 7.84, "refractive_index_at_589_nm": 3.26, "refractive_index_at_589_nm_by_polarisation": {"perpendicular to the ab plane": 3.09, "along b": 3.34, "along a": 3.34}, "birefringence_at_long_wavelengths": 0.123, "birefringence_at_589_nm": 0.244, "abbe_number": null, "onset_of_direct_absorption_at_1_per_μm_eV": 2.62, "onset_above_band_gap_eV": 1.27, "onset_of_direct_absorption_at_10_per_μm_eV": 2.68, "direct_absorption_at_589_nm_per_μm": 0, "efficiency_of_an_ideal_solar_cell_0.5_μm_thick_by_direct_absorption_percent": 4.6}, "structure": {"cell": {"a": 7.614, "b": 13.19, "c": 7.486, "beta": 109.76}, "sites": [["Li", "2a", 0, 0, 0], ["Li", "4g", 0, 0.3335, 0], ["Pm", "2d", 0, 0.5, 0.5], ["Sm", "4h", 0, 0.1666, 0.5], ["Te", "4i", 0.2516, 0, 0.7599], ["Te", "8j", 0.2463, 0.1674, 0.2404]], "relaxed_in": "r²SCAN+rVV10", "starting_structure": "a calculated one from the Alexandria database"}, "ground_state": {"method": "r²SCAN+rVV10", "program": "our DFT code", "energy_above_hull_meV_per_atom": 0, "magnetic_order_without_4f_moments": "none"}, "notes_on_the_results": {"notes": ["Every transition is moved up by 0.36 eV, which makes the least direct gap 2.07 eV, as in HSE06. The band gap in HSE06 is 1.36 eV, and without phonons nothing is absorbed between the two.", "The transition across r²SCAN+rVV10's least direct gap, at a point near k = (0.46, 0.52, −0.49), is forbidden or nearly so: its Kane energy 2|p|²/m is under 0.01 eV. The first transition at that point whose mean Kane energy is 1 eV or more lies 0.59 eV higher.", "Direct absorption that is under 1 per μm, but can still matter in a thick piece, begins at the least direct gap of 2.07 eV.", "The polarisations' onsets lie close together: their spread, from where one reaches 1 per μm to where all do, is 0.02 eV.", "Up to 9 eV, the mean ε₂, smoothed by 0.1 eV, has peaks of 17 at 3.0 eV and 12 at 5.5 eV.", "The mean index rises by 0.7767 from 656 to 486 nm, for an Abbe number of 2.9, which doesn't count, since the crystal absorbs at or near those wavelengths.", "Sunlight (AM1.5G) offers 34.4 mA/cm² above the band gap of 1.36 eV, of which a film 500 nm thick on a mirror, with no reflection at its front, absorbs 4.9 by direct transitions. With only the radiative loss of a perfect absorber with that gap, a film's efficiency would be 4.6%. With so indirect a gap a real film also absorbs with a phonon's help, as silicon does, and could be far more efficient.", "Spin–orbit coupling, which is left out, narrows the least direct gap by an estimated 0.08 eV, and may move the onsets by as much.", "The remaining notes are on the crystal's structure and ground state.", "The ground state's band edges weren't searched for again with spin–orbit coupling, so its gap with that may be too wide."]}, "run_times": {"this_property": ["Our DFT code, HSE06 single point with band energies (12 atoms, 36 k-points, bands at 3 k-points): 3.5 min on 16 vCPUs (Intel Xeon).", "Our DFT code, r²SCAN+rVV10 single point with independent-particle optics (12 atoms, 60 k-points, 147 bands, k·p interpolation between the k-points): 3.5 min on 4 vCPUs (Intel Xeon).", "Our DFT code, r²SCAN+rVV10 single point with independent-particle optics (12 atoms, 60 k-points, 1 k-point for the optics, 38 empty bands): 62 s on 4 vCPUs (Intel Xeon).", "Together these used 74 vCPU-minutes."]}}